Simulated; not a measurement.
{"material": "amorphous SiO₂/largely crystalline HfO₂ with an oxide layer of 75% Ho and 25% U", "family": "dipole layers between amorphous silica and largely crystalline hafnia", "design": {"dopant": "U", "codopant": "Ho", "share": 75}, "added_cations_1e14_per_cm2": {"Ho": 5.44, "U": 1.81}, "method": "Learned potentials made this structure. NEP89 quenched the two films, and PET-MAD relaxed them, and then, with every mass set to 25 u, melted the middle of the stack at 5000 K, held it at 3200 K for 4.5 ps, cooled it to 1400 K in 9 ps and then to 100 K, and relaxed it. r²SCAN in our DFT code at 500 eV (PAW, Γ point, dipole correction) then relaxed it for up to 12 steps, towards 0.12 eV/Å. Atoms tagged 0 stayed where the potentials put them, and those tagged 2 moved as one body. The undoped stacks' and crystalline oxides' values were calculated beforehand in our DFT code, with the same PAW files. A threshold shift is the vacuum step of a blank, which is the same stack with a layer of HfO₂, less this stack's. The learned potential is poor for open 4f shells, so it melted Y in place of Ho, and only the DFT relaxation tells the two apart. There Ho is trivalent, with its 4f electrons held in the core, so their levels are left out of the gap.", "check_against_measurements": "This method missed its check: for six elements, differences between mean shifts were 0.32 V off, where 0.25 was allowed and predicting no change gives 0.44. That supports a large change's direction, and not its size. The other quantities are unchecked. No measured shift was compared for Ho. No measured shift was compared for U.", "limits": "There is no silicon channel, gate metal or fixed charge, and the layer was put at the interface by hand. The potentials have no explicit long-range electrostatics. PET-MAD's energies favour large dipoles more than r²SCAN's do, so it probably exaggerates differences between layers. The slab's free faces can set its gap. The melt's height is fixed by an assumed volume for each oxide, which the added thickness mostly repeats.", "note": "This is one small glass. Its step scatters from glass to glass by 0.6 to 1.2 V, depending on the layer, so only the mean of many is a prediction. A state's shares are as our DFT code divides it among the atoms, and another division would give other shares.", "caution": "Some of these results are doubtful; see the notes after them.", "zero_of_the_shifts": "The blank only adds HfO₂ to HfO₂, which should shift nothing, yet its vacuum step lies 0.26 ± 0.05 V from that of the stack with no layer, for an unknown cause. So the zero of these shifts is unsure by about that much, and those from the blank were mostly more negative than the measured ones. This layer's mean shift is negative from the blank and positive from the stack with no layer, so the calculation doesn't show which way it moves a threshold.", "threshold_shift_of_all_cells_V": {"mean": -0.225, "standard_error": 0.073, "cells": 126, "mean_from_the_stack_with_no_layer": 0.042}, "r2SCAN": {"vacuum_step_hafnia_less_silica_eV": -1.222, "slab_gap_eV": 1.766, "highest_filled_state_shares": {"O": 0.95, "Si": 0.0, "Hf": 0.02, "Ho": 0.02, "U": 0.0}, "lowest_empty_state_shares": {"O": 0.12, "Si": 0.0, "Hf": 0.0, "Ho": 0.0, "U": 0.87}, "threshold_shift_V": -0.386, "largest_force_left_eV_per_angstrom": 0.119, "dopants": {"Ho": {"effective_coordination_number": 5.21, "oxygen_bond_angstrom": 2.248, "share_of_its_oxygens_on_Si": 0.59, "share_of_its_oxygens_on_Hf": 0.62}, "U": {"effective_coordination_number": 4.37, "oxygen_bond_angstrom": 2.02, "share_of_its_oxygens_on_Si": 0.17, "share_of_its_oxygens_on_Hf": 0.75}}, "Si_O_Si_bridges": 39, "oxygens_on_one_Si": 18, "O_O_bonds": 0}, "structure_from_the_learned_potentials": {"cell_angstrom": [10.5, 10.5, 29.0], "elements": "O O O Si O Si O Si O O O Si Si O Si O Si O O Si O O O Si Si O O O Si Si O Si O Si O Si O Si O Si O O Si O Si O O O O Si O O O O O O O O O O Si O Si O Si O O O O O Si O Hf Hf O Hf O O O O O O Hf O Hf Hf O Hf O Hf O O O O O Hf Hf Hf O O Hf O Hf O O O O Hf Hf O O O Hf O O O Hf O O Hf O O O Hf O O O O O O Hf O Hf O O O Hf O O Hf O O Hf O Ho O O O O U Ho O Ho O O O O O O O Ho O Ho O U O Ho", "tags": "11101001101000111110100100000011100101010110010010110101001111001000111022211212212212111122111211121212112121212212112221222121211121221212122111111111111111111111111", "positions_angstrom": [[2.534, 5.87, 9.812], [4.023, 2.547, 10.894], [4.605, 0.254, 9.684], [3.048, 6.274, 8.312], [5.506, 5.781, 9.744], [3.704, 4.766, 5.847], [3.866, 1.414, 7.358], [4.24, 1.002, 11.099], [2.924, 0.118, 11.702], [5.513, 8.206, 5.232], [9.312, 4.11, 12.347], [8.765, 9.824, 6.165], [5.03, 0.634, 8.174], [2.208, 0.648, 5.408], [2.107, 9.303, 11.262], [5.212, 0.672, 12.381], [5.709, 7.12, 8.906], [9.001, 7.787, 11.281], [8.834, 1.854, 9.576], [8.962, 6.721, 6.356], [5.913, 7.989, 12.958], [8.94, 5.704, 7.636], [10.147, 10.12, 5.321], [2.575, 7.925, 16.717], [7.987, 1.631, 8.152], [7.657, 6.452, 5.386], [0.04, 3.918, 8.793], [5.44, 9.821, 7.283], [5.764, 9.775, 5.676], [8.961, 4.293, 8.432], [2.982, 7.975, 11.539], [10.387, 7.759, 12.162], [0.679, 1.145, 9.038], [3.611, 1.467, 5.757], [2.461, 5.691, 5.244], [2.484, 6.4, 11.352], [8.666, 0.412, 7.355], [8.949, 2.074, 16.583], [1.766, 6.825, 7.491], [0.485, 10.036, 8.878], [6.324, 6.992, 7.43], [8.229, 4.518, 9.88], [10.354, 2.855, 12.635], [6.371, 1.542, 8.224], [6.106, 6.777, 5.824], [7.74, 10.113, 10.97], [8.414, 3.063, 7.502], [5.112, 5.533, 5.421], [1.615, 9.297, 9.766], [1.471, 6.856, 5.882], [6.934, 8.069, 9.584], [9.567, 9.31, 9.274], [4.819, 0.511, 5.08], [6.556, 2.839, 18.033], [8.879, 8.308, 6.761], [6.928, 3.052, 11.723], [3.632, 4.993, 7.468], [3.628, 3.132, 5.435], [0.72, 9.188, 12.178], [0.454, 2.589, 11.139], [8.254, 8.843, 10.176], [7.086, 5.576, 12.059], [1.202, 9.896, 5.827], [1.726, 8.403, 5.347], [7.944, 4.299, 11.487], [1.096, 9.805, 7.431], [4.09, 7.516, 8.511], [7.354, 10.024, 5.348], [0.881, 6.52, 11.819], [3.351, 5.449, 12.266], [10.416, 2.432, 9.632], [10.402, 6.494, 5.614], [4.08, 9.445, 23.486], [9.336, 9.44, 23.498], [5.226, 0.692, 23.92], [4.052, 0.19, 17.059], [1.689, 4.263, 20.342], [0.3, 2.44, 22.101], [2.159, 0.783, 16.87], [5.552, 5.944, 22.1], [5.222, 4.195, 23.915], [7.086, 9.054, 18.003], [4.076, 5.941, 23.485], [8.082, 2.44, 21.915], [7.423, 9.566, 16.026], [1.417, 0.692, 22.383], [6.726, 6.055, 18.098], [10.356, 7.848, 17.72], [3.966, 4.287, 19.084], [7.878, 5.87, 19.798], [0.303, 9.442, 22.102], [8.077, 5.944, 21.914], [3.34, 3.921, 16.359], [6.782, 4.161, 20.336], [9.115, 4.269, 19.298], [1.412, 7.691, 22.379], [7.659, 5.527, 16.325], [1.87, 2.305, 15.498], [6.802, 7.699, 20.265], [2.786, 0.697, 23.858], [2.699, 2.568, 19.745], [10.479, 7.686, 23.913], [2.9, 5.835, 19.604], [5.222, 7.692, 23.916], [4.202, 7.195, 20.087], [4.103, 1.831, 18.359], [8.04, 0.692, 23.876], [5.304, 7.769, 18.613], [4.077, 2.441, 23.487], [6.028, 4.505, 15.781], [2.825, 5.938, 21.896], [9.83, 9.542, 19.001], [1.413, 4.19, 22.38], [2.831, 9.453, 21.898], [9.056, 1.73, 18.208], [5.557, 9.445, 22.106], [7.828, 2.561, 19.678], [3.671, 6.964, 17.524], [2.782, 4.193, 23.854], [9.334, 2.438, 23.497], [0.297, 5.939, 22.097], [1.165, 6.156, 18.558], [8.037, 7.693, 23.871], [6.668, 4.193, 22.397], [10.479, 4.189, 23.915], [4.472, 9.501, 18.515], [2.83, 2.44, 21.897], [1.257, 2.798, 18.35], [2.783, 7.694, 23.848], [1.66, 0.907, 20.206], [8.06, 9.311, 19.741], [10.412, 1.552, 16.018], [9.331, 5.938, 23.496], [8.746, 3.679, 16.492], [8.036, 4.191, 23.871], [8.086, 9.45, 21.915], [0.202, 4.486, 17.983], [10.483, 0.689, 23.918], [7.24, 0.672, 20.19], [6.672, 0.693, 22.4], [7.968, 9.552, 13.961], [5.556, 2.442, 22.107], [6.667, 7.693, 22.398], [9.599, 6.089, 16.848], [0.624, 0.584, 18.312], [9.512, 1.528, 13.105], [8.416, 5.707, 14.385], [7.946, 1.072, 15.828], [5.578, 10.239, 15.742], [7.496, 7.271, 13.466], [10.245, 10.303, 14.47], [7.073, 7.474, 15.604], [7.411, 0.912, 12.528], [1.736, 0.705, 14.19], [0.905, 4.136, 16.151], [1.656, 8.77, 17.826], [9.548, 9.134, 16.312], [1.418, 7.144, 15.879], [0.903, 3.395, 13.735], [9.891, 7.605, 13.678], [0.284, 5.598, 14.747], [3.941, 1.685, 15.398], [4.99, 4.434, 11.286], [3.329, 9.038, 15.794], [4.934, 3.455, 17.15], [9.203, 7.248, 19.326], [3.826, 10.452, 14.042]]}, "structure_after_r2SCAN": {"cell_angstrom": [10.5, 10.5, 29.0], "elements": "O O O Si O Si O Si O O O Si Si O Si O Si O O Si O O O Si Si O O O Si Si O Si O Si O Si O Si O Si O O Si O Si O O O O Si O O O O O O O O O O Si O Si O Si O O O O O Si O Hf Hf O Hf O O O O O O Hf O Hf Hf O Hf O Hf O O O O O Hf Hf Hf O O Hf O Hf O O O O Hf Hf O O O Hf O O O Hf O O Hf O O O Hf O O O O O O Hf O Hf O O O Hf O O Hf O O Hf O Ho O O O O U Ho O Ho O O O O O O O Ho O Ho O U O Ho", "tags": "11101001101000111110100100000011100101010110010010110101001111001000111022211212212212111122111211121212112121212212112221222121211121221212122111111111111111111111111", "positions_angstrom": [[2.527, 5.859, 9.804], [3.897, 2.549, 10.827], [4.588, 0.252, 9.682], [3.048, 6.274, 8.312], [5.481, 5.761, 9.696], [3.704, 4.766, 5.847], [3.866, 1.414, 7.358], [4.141, 1.013, 11.064], [2.81, 0.122, 11.642], [5.513, 8.206, 5.232], [9.164, 4.096, 12.327], [8.765, 9.824, 6.165], [5.03, 0.634, 8.174], [2.208, 0.648, 5.408], [2.035, 9.268, 11.247], [5.05, 0.724, 12.4], [5.692, 7.12, 8.895], [8.956, 7.787, 11.157], [8.841, 1.848, 9.57], [8.962, 6.721, 6.356], [5.784, 7.964, 12.594], [8.94, 5.704, 7.636], [10.147, 10.12, 5.321], [2.087, 7.924, 16.476], [7.987, 1.631, 8.152], [7.657, 6.452, 5.386], [0.04, 3.918, 8.793], [5.44, 9.821, 7.283], [5.764, 9.775, 5.676], [8.961, 4.293, 8.432], [2.923, 7.961, 11.536], [10.312, 7.722, 12.08], [0.702, 1.142, 9.066], [3.611, 1.467, 5.757], [2.461, 5.691, 5.244], [2.442, 6.386, 11.345], [8.666, 0.412, 7.355], [8.426, 2.058, 16.223], [1.766, 6.825, 7.491], [0.455, 10.046, 8.865], [6.324, 6.992, 7.43], [8.196, 4.503, 9.853], [10.211, 2.84, 12.592], [6.371, 1.542, 8.224], [6.106, 6.777, 5.824], [7.677, 10.134, 10.972], [8.414, 3.063, 7.502], [5.112, 5.533, 5.421], [1.524, 9.227, 9.759], [1.471, 6.856, 5.882], [6.876, 8.117, 9.554], [9.508, 9.379, 9.242], [4.819, 0.511, 5.08], [6.026, 2.769, 17.685], [8.879, 8.308, 6.761], [6.81, 3.008, 11.644], [3.632, 4.993, 7.468], [3.628, 3.132, 5.435], [0.654, 9.146, 12.187], [0.416, 2.626, 11.145], [8.193, 8.9, 10.124], [6.924, 5.533, 11.94], [1.202, 9.896, 5.827], [1.726, 8.403, 5.347], [7.817, 4.26, 11.423], [1.096, 9.805, 7.431], [4.09, 7.516, 8.511], [7.354, 10.024, 5.348], [0.82, 6.498, 11.759], [3.316, 5.434, 12.249], [10.416, 2.435, 9.626], [10.402, 6.494, 5.614], [3.462, 9.39, 23.182], [8.718, 9.385, 23.194], [4.608, 0.637, 23.616], [3.603, 0.135, 16.942], [1.023, 4.186, 19.96], [-0.318, 2.385, 21.797], [1.706, 0.667, 16.675], [4.934, 5.889, 21.797], [4.604, 4.14, 23.611], [6.677, 8.944, 17.704], [3.458, 5.887, 23.181], [7.464, 2.385, 21.611], [7.028, 9.522, 15.783], [0.799, 0.637, 22.079], [6.216, 6.012, 17.804], [9.878, 7.811, 17.581], [3.4, 4.258, 18.813], [7.336, 5.812, 19.51], [-0.315, 9.387, 21.799], [7.46, 5.889, 21.61], [2.782, 4.049, 16.116], [6.207, 4.106, 20.021], [8.569, 4.176, 19.047], [0.794, 7.636, 22.075], [7.203, 5.49, 16.047], [1.412, 2.4, 15.534], [6.263, 7.636, 19.969], [2.168, 0.642, 23.554], [2.143, 2.466, 19.464], [9.861, 7.632, 23.609], [2.419, 5.83, 19.408], [4.604, 7.638, 23.612], [3.73, 7.162, 19.817], [3.608, 1.804, 18.188], [7.422, 0.638, 23.572], [4.833, 7.718, 18.327], [3.459, 2.387, 23.184], [5.486, 4.53, 15.554], [2.207, 5.884, 21.592], [9.349, 9.483, 18.85], [0.796, 4.135, 22.077], [2.213, 9.398, 21.594], [8.481, 1.688, 17.848], [4.939, 9.39, 21.802], [7.233, 2.497, 19.344], [3.216, 6.976, 17.234], [2.165, 4.138, 23.55], [8.716, 2.383, 23.194], [-0.321, 5.884, 21.794], [0.692, 6.24, 18.437], [7.419, 7.638, 23.567], [6.05, 4.138, 22.093], [9.861, 4.134, 23.611], [4.118, 9.5, 18.392], [2.212, 2.385, 21.593], [0.818, 2.676, 17.969], [2.165, 7.639, 23.544], [1.026, 0.867, 19.894], [7.544, 9.251, 19.489], [9.952, 1.557, 15.788], [8.714, 5.883, 23.193], [8.124, 3.623, 16.04], [7.418, 4.136, 23.567], [7.468, 9.395, 21.611], [-0.207, 4.471, 18.015], [9.866, 0.634, 23.614], [6.682, 0.615, 19.873], [6.054, 0.638, 22.096], [7.759, 9.471, 13.765], [4.938, 2.387, 21.803], [6.049, 7.638, 22.094], [9.077, 6.031, 16.781], [0.038, 0.506, 17.969], [9.371, 1.495, 12.995], [8.133, 5.726, 14.217], [7.5, 1.039, 15.368], [5.133, 10.151, 15.583], [7.352, 7.33, 13.206], [10.081, 10.293, 14.338], [6.692, 7.478, 15.283], [7.246, 0.927, 12.537], [1.475, 0.847, 14.088], [0.316, 4.156, 16.14], [1.191, 8.744, 17.621], [9.179, 9.224, 16.173], [0.926, 7.098, 15.708], [0.665, 3.446, 13.748], [9.683, 7.557, 13.546], [-0.152, 5.519, 14.642], [3.641, 1.802, 15.463], [4.885, 4.421, 11.206], [2.821, 9.05, 15.548], [4.389, 3.478, 16.89], [8.702, 7.196, 19.182], [3.526, 10.615, 13.979]]}, "notes_on_the_results": {"known_limit": "Where our DFT code holds a lanthanide's 4f shell in the core, it uses pslibrary's PAW files with an added f projector. That projector was set by agreement with VASP, so a repeat in VASP isn't wholly independent. "}, "run_times": ["melt and quench of 2 cells with the learned potential PET-MAD, 64 runs (167 atoms): 2,405 to 5,706 s each on 4 vCPUs (AMD EPYC, Intel Xeon).", "r²SCAN relaxation in our DFT code, 128 runs (167 atoms): 357 to 2,439 s each on 16 vCPUs (AMD EPYC, Intel Xeon).", "HSE06 single point in our DFT code, 4 runs (167 atoms): 671 to 1,507 s each on 16 vCPUs (AMD EPYC, Intel Xeon)."]}